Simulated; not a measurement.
{"formula": "Pd14PtBi", "space_group": "Amm2", "property": "relaxed structure and formation energy", "method": {"name": "r²SCAN", "program": "our DFT code", "known_error": "On alloys and other crystals with few anions or none in our tests, it missed measured formation enthalpies by 0.05 eV per atom and volumes by 1.5% on average. Its competing phases and elements may have used any of our builds. Put on one zero, their energies agreed within 0.13 meV per atom in nine of ten, but about one magnetic run in fifty ended in another state."}, "notes": ["A learned potential took the relaxation's first steps, and DFT finished it. No distortion of lower symmetry was looked for, except any that an order of spins or orbitals brings, so the crystal may be unstable against one.", "The values with spin–orbit coupling rest on a further run, with no atom moved and the spins started along c. All the others leave it out. In our tests on six compounds, our DFT code and VASP differed by 0.01 eV per atom on average in the coupling's effect on the formation energy.", "The hull is built from a list of measured and predicted phases of these elements, in the same method. Most of those were relaxed by a learned potential and then loosely by DFT, which in a few left the potential's cell as it was.", "In our tests the cohesive energies of 22 transition metals missed by 0.4 eV per atom on average, and a compound carries its elements' errors in proportion.", "Without spin–orbit coupling, which lowers free atoms of Tl, Pb, Bi and Po, the cohesive energy is too high.", "The states at the Fermi level are averaged over about 0.1 eV.", "A label such as Pd1 counts that element's sites, in the structure's order.", "The formation energy is relative to fcc Pd (ferromagnetic in r²SCAN, unlike the real metal; the moments lower that metal by about 10 meV per Pd atom), fcc Pt and rhombohedral Bi.", "Our list of phases has no other structure of this formula, so none was compared."], "caution": "Some of these results are doubtful; see the notes after them.", "structure": {"cell": {"a": 9.172, "b": 5.627, "c": 9.627}, "sites": [["Pd", "2a", 0, 0, 0], ["Pd", "2a", 0, 0, 0.4994], ["Pd", "4c", 0.2449, 0, 0.6672], ["Pd", "4c", 0.2484, 0, 0.1682], ["Pd", "4d", 0, 0.2494, 0.2493], ["Pd", "4e", 0.5, 0.2499, 0.5851], ["Pd", "8f", 0.2459, 0.2476, 0.4187], ["Pt", "2b", 0.5, 0, 0.3345], ["Bi", "2b", 0.5, 0, 0.8346]], "relaxed_in": "r²SCAN", "before_relaxation": {"source": "a calculated one from the Alexandria database", "space_group": "Amm2", "cell": {"a": 9.261, "b": 5.68, "c": 9.719}, "sites": [["Pd", "2a", 0, 0, 0], ["Pd", "2a", 0, 0, 0.4993], ["Pd", "4c", 0.2451, 0, 0.6671], ["Pd", "4c", 0.2491, 0, 0.1683], ["Pd", "4d", 0, 0.2492, 0.2492], ["Pd", "4e", 0.5, 0.2498, 0.5854], ["Pd", "8f", 0.2463, 0.2473, 0.4186], ["Pt", "2b", 0.5, 0, 0.3349], ["Bi", "2b", 0.5, 0, 0.8349]]}}, "values": {"formation_energy_eV_per_atom": -0.043, "energy_above_hull_meV_per_atom": 40, "cohesive_energy_eV_per_atom": 4.13, "band_gap_eV": 0.0, "states_at_fermi_level_per_eV_per_atom": 1.34, "unenhanced_sommerfeld_coefficient_mJ_per_K2_per_mol_of_atoms": 3.16, "density_g_per_cm3": 12.66, "volume_Å3_per_atom": 15.53, "magnetic_order": "ferromagnetic", "kind_of_order_is_decided_in_this_method": false, "net_moment_μB_per_formula_unit": 3.51, "formation_energy_with_spin_orbit_eV_per_atom": -0.027, "band_gap_with_spin_orbit_eV": 0.0, "states_at_fermi_level_with_spin_orbit_per_eV_per_atom": 1.43, "dimensions_of_bonding": 3, "is_polar": true, "nearest_neighbours_Å": {"Pd–Pd": 2.76, "Pd–Bi": 2.78, "Pd–Pt": 2.78}, "neighbours": {"Pd1, Pd2 and Pd5": "12 Pd at 2.76 to 2.82 Å [anticuboctahedron]", "Pd3": "11 Pd (5 at 2.77, 4 at 2.81 and 2 at 2.84 Å) and 1 Bi at 2.84 Å [cuboctahedron]", "Pd4": "11 Pd at 2.78 to 2.82 Å and 1 Pt at 2.81 Å [cuboctahedron]", "Pd6": "2 Pt at 2.78 and 2.79 Å, 2 Bi at 2.78 and 2.79 Å and 8 Pd at 2.81 to 2.84 Å [anticuboctahedron]", "Pd7": "10 Pd at 2.76 to 2.84 Å, 1 Pt at 2.83 Å and 1 Bi at 2.85 Å [cuboctahedron]", "Pt": "10 Pd at 2.78 to 2.83 Å and 2 Bi at 2.81 Å [anticuboctahedron]", "Bi": "10 Pd at 2.78 to 2.85 Å and 2 Pt at 2.81 Å [anticuboctahedron]"}, "lowest_mixture_of_other_formulas": [{"formula": "Pd7Pt", "space_group": "Fm-3m", "share_of_atoms": 0.5, "formation_energy_eV_per_atom": -0.015, "structure_is_from": "Alexandria"}, {"formula": "Pd13Bi2", "space_group": "P-1", "share_of_atoms": 0.469, "formation_energy_eV_per_atom": -0.161, "structure_is_from": "our own calculations"}, {"formula": "Pd", "share_of_atoms": 0.031}], "energy_above_that_mixture_meV_per_atom": 40}, "notes_on_the_results": {"notes": ["The magnetic order is undecided, since the lowest states are too close to rank with confidence. DFT often gives a metal weak moments that the real one lacks, so this one's may not be real."]}, "run_times": {"relaxation_and_ground_state": ["The learned potential PET-MAD, first guess at the structure, which DFT may not use (16 atoms): 10 s on 4 vCPUs (AMD EPYC).", "Our DFT code, r²SCAN single point, 2 runs (16 atoms): 36 s (144 k-points, light settings) and 90 s (48 k-points, spin-polarised) on 4 vCPUs (Intel Xeon).", "Our DFT code, r²SCAN single point, 15 runs: from 19 s (16 atoms, 144 k-points, spin-polarised, light settings) to 5.6 min (32 atoms, 480 k-points, spin-polarised) on 16 vCPUs (Intel Xeon), summing to 19 min.", "Our DFT code, r²SCAN relaxation, 2 runs (16 atoms): 76 s (180 k-points, spin-polarised, 4 steps) and 1.7 min (960 k-points, 5 steps) on 16 vCPUs (Intel Xeon).", "Our DFT code, r²SCAN single point with band energies (16 atoms, 960 k-points, bands at 154 k-points, spin-polarised): 4.0 min on 16 vCPUs (Intel Xeon).", "Our DFT code, r²SCAN single point with density of states (16 atoms, 90 k-points, 720-point k-mesh for the density of states, spin-polarised): 1.8 min on 16 vCPUs (Intel Xeon).", "Our DFT code, r²SCAN+SOC single point with density of states (16 atoms, 90 k-points, 720-point k-mesh for the density of states): 4.7 min on 16 vCPUs (Intel Xeon).", "Together these used 8.8 vCPU-hours."]}}